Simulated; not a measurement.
{"conductor": "Cu (fcc)", "grain_boundary": "asymmetric 52.2° boundary (3 -4 0)/(2 -11 10) (Σ75)", "guest": "N", "series": ["One N atom in each repeat of the asymmetric 52.2° boundary (3 -4 0)/(2 -11 10) (Σ75) of Cu (fcc)"], "method_of_the_energies": "Plane-wave PAW DFT in our DFT code, at 0 K, without vibrations or spin–orbit coupling. The periodic cell has 251 atoms, and two boundaries about 15 Å apart, which an inversion makes alike. r²SCAN relaxed its atoms (to 0.015 eV/Å, on a coarser mesh, and without the program's test for saddles) and its third vector. The energies are single points on a mesh of 20 k-points in the whole zone, in a single layer along the normal, with a Gaussian smearing of 0.15 eV extrapolated to none, and with the search for lower electronic states on. Those in PBEsol and RPBE are on r²SCAN's structures, scaled evenly to each method's own bulk volume. The plane waves fade out smoothly around 540 eV in r²SCAN, 510 eV in PBEsol and 510 eV in RPBE. The segregation energy is the cost of moving the guest to the boundary from the perfect crystal, so a negative one favours the boundary. In the perfect crystal the guest has the lowest of 3 forms that r²SCAN relaxed, in holes that a learned potential proposed or in an atom's place. That cell is fixed, and has 144 sites and 78 k-points. Any of the host's atoms that are gained or lost count at the bulk's energy. The clean boundary has the same cutoffs and k-points.", "method_of_the_resistance": "Landauer transmission at zero bias between two semi-infinite perfect crystals, from plane-wave PAW DFT in our DFT code, in r²SCAN, PBEsol and LAK (the meta-GGA of Lebeda, Aschebrock and Kümmel), all on one structure. The junction's potential comes from a slab of 379 atoms, with about 15 Å or more of each crystal, k-points that span 38 Å or more, a Gaussian smearing of 0.1 eV and no search for lower electronic states. Each crystal's potential comes from a bulk run of its own. The plane waves fade out smoothly around 540 eV in r²SCAN, 510 eV in PBEsol and 570 eV in LAK. The conductance per area, G, is averaged over the electrons' energies at 300 K, with the atoms at rest, and is summed over 62 inequivalent k-points in r²SCAN, on a fixed mesh of 12×10. With G₁ and G₂ the perfect crystals' ballistic conductances, the specific resistance is 1/G − (1/G₁ + 1/G₂)/2, a formula that takes the arriving electrons' directions to be randomised. 1 fΩ m² is 10⁻¹⁵ Ω m². The junction is one boundary of the periodic cell, cut midway to the next on each side, and not relaxed again. The program's second, refined self-consistent run was left out.", "structure_found_by": "The clean boundary is the lowest that r²SCAN relaxed after a search on learned potentials. The learned potential PET-MAD relaxed one N atom in each of 176 of the boundary's holes, which gave 90 unlike sites that lie within 4 Å of its plane and beside a disturbed atom. This series takes that potential's three lowest, and others spread evenly over its ranks. This one was number 47 from the lowest, and r²SCAN relaxed it, with no annealing. The guests repeat with the cell.", "tests": "For three lone O and C atoms at such boundaries in Ru and Cu, finer meshes at the boundary changed the segregation energy by at most 0.025 eV (2.5%). A finer sum over k-points, with 15 Å of each crystal in place of 11, changed the added resistance by at most 3% of itself. Thicker grains weren't tested with a guest. Without one, grains about 1.7 times as thick changed the resistance by 7% in MoSi2, by 4% in Cu and by under 2% in seven other conductors. On 15 ordered grain boundaries in 11 conductors, 25 Å of each crystal in the slab changed the resistance by at most 0.5%. As a second code, SIESTA with TBtrans repeated 21 of our smaller general boundaries and faults in PBEsol, on the same structures and by the same formula. Of those, 9 had guests, and all were drawn at random. Our DFT code's whole resistance differed from SIESTA's by a median 0.9%, and by at most 19%.", "lab_check": "We found no usable measurement of what a known amount of an impurity adds to a boundary's resistance. On elemental metals' clean boundaries this method missed its lab check, as in earlier studies, since real polycrystals resisted up to several times as much. These energies haven't been compared with measurements.", "geometry": {"chosen": "At random, from the boundaries with unlike planes on the two sides that fit a small periodic cell, are turned by over 15° and lie over 10° from a symmetric one, leaving out those near Σ3 to Σ11. It stands for a general boundary, but isn't a draw from a real film's.", "lower grain": {"plane": "(3 -4 0)", "along_x": "[4 3 1]"}, "upper grain": {"plane": "(2 -11 10)", "along_x": "[5 0 -1]"}, "disorientation_deg": 52.2, "that_smallest_equivalent_rotation's_axis_from_the_boundary's_normal_deg": 90, "sigma": 75, "largest_strain_of_either_grain_in_the_plane_percent": 0.0, "r²SCAN_lattice_constants_A": [3.576, 3.576, 3.576]}, "doubts": ["Some of these results are doubtful; see the notes after them."], "guests_per_nm2": 1.04, "segregation_energy_eV": {"r²SCAN": -0.41, "PBEsol": -0.41, "RPBE": -0.25}, "resistance": {"r²SCAN": {"specific_resistance_fOhm_m2": 0.316, "conductance_per_fOhm_m2": 0.8532, "perfect_crystal's_ballistic_conductance_per_fOhm_m2": 1.17, "percent_of_channels_reflected": 26.9, "percent_that_must_reflect_for_want_of_a_channel_at_the_same_wavevector_of_this_cell": 3.0, "change_in_the_resistance_on_every_other_k_point_percent": 0.1}, "PBEsol": {"specific_resistance_fOhm_m2": 0.313, "conductance_per_fOhm_m2": 0.8562, "perfect_crystal's_ballistic_conductance_per_fOhm_m2": 1.17, "percent_of_channels_reflected": 26.8, "percent_that_must_reflect_for_want_of_a_channel_at_the_same_wavevector_of_this_cell": 3.0, "change_in_the_resistance_on_every_other_k_point_percent": 0.0}, "LAK": {"specific_resistance_fOhm_m2": 0.324, "conductance_per_fOhm_m2": 0.8467, "perfect_crystal's_ballistic_conductance_per_fOhm_m2": 1.17, "percent_of_channels_reflected": 27.4, "percent_that_must_reflect_for_want_of_a_channel_at_the_same_wavevector_of_this_cell": 3.0, "change_in_the_resistance_on_every_other_k_point_percent": -0.1}}, "its_range_across_methods_as_percent_of_their_mean": 3.5, "resistivity_that_one_such_boundary_across_a_line_every_10_nm_would_add_uOhm_cm": {"r²SCAN": 3.16, "PBEsol": 3.13, "LAK": 3.24}, "the_clean_boundary": {"r²SCAN_energy_J_m2": 0.93, "specific_resistance_fOhm_m2": {"r²SCAN": 0.196, "PBEsol": 0.195, "LAK": 0.202}}, "added_resistance": {"fOhm_m2": {"r²SCAN": 0.12, "PBEsol": 0.117, "LAK": 0.122}, "as_percent_of_the_clean": {"r²SCAN": 61.2, "PBEsol": 60.1, "LAK": 60.4}, "agreement": "Every method has the resistance rise.", "fOhm_m2_on_every_other_k_point": {"r²SCAN": 0.118, "PBEsol": 0.115, "LAK": 0.12}}, "the_boundary": {"about": "In r²SCAN, against the perfect crystal with as many atoms. An atom is disturbed if its dozen or so nearest neighbours lie, as a root mean square, over 0.25 Å from their places on either side. Those counts, the distances and the holes are of the host's atoms alone. A guest's neighbours reach to 1.25 times its shortest bond to another element, allowing for the atoms' sizes.", "guests": [{"height_over_the_boundary's_plane_A": 1.2, "neighbours_A": [["Cu", 1.97], ["Cu", 1.98], ["Cu", 2.01], ["Cu", 2.02], ["Cu", 2.09], ["Cu", 2.1]], "Voronoi_volume_A3": 8.7, "Bader_charge_e": -1.17}], "the_guest_in_the_bulk": {"sort": "an added atom", "neighbours_A": [["Cu", 1.91], ["Cu", 1.91], ["Cu", 1.91], ["Cu", 1.91], ["Cu", 1.92], ["Cu", 1.92]], "Voronoi_volume_A3": 7.0, "Bader_charge_e": -1.26}, "farthest_that_a_host_atom_moved_A": 1.13, "with_the_guests": {"repeat's_area_A2": 95.9, "excess_volume_A3_per_A2": 0.29, "disturbed_atoms_per_nm2": 42.8, "thickness_of_their_layer_A": 7.0, "change_in_pairs_within_3.05_A_per_nm2": {"Cu–Cu": -20.9}, "shortest_distances_A": {"Cu–Cu": {"here": 2.31, "in_the_bulk": 2.53}}, "roomiest_hole's_distance_to_its_atoms_A": {"here": 2.08, "in_the_bulk": 1.79}}, "clean": {"repeat's_area_A2": 95.9, "excess_volume_A3_per_A2": 0.21, "disturbed_atoms_per_nm2": 38.6, "thickness_of_their_layer_A": 5.9, "change_in_pairs_within_3.05_A_per_nm2": {"Cu–Cu": -10.4}, "shortest_distances_A": {"Cu–Cu": {"here": 2.29, "in_the_bulk": 2.53}}, "roomiest_hole's_distance_to_its_atoms_A": {"here": 2.0, "in_the_bulk": 1.79}}}, "structure": {"repeat_in_the_plane_A": [[9.1162, 0.0, 0.0], [2.1037, 10.5187, 0.0]], "lower_crystal": {"fills_the_heights_below_A": -0.179, "vectors_A": [[0.7012, 3.5062, 0.0], [-8.415, 3.5062, 0.0], [-2.4544, 0.4909, 0.3576]], "atoms_A": [["Cu", 9.817, 3.506, 0.0]]}, "atoms_between_A": [["Cu", 0.699, 3.504, -0.001], ["Cu", 0.0, 0.0, 0.0], ["Cu", 1.405, 7.015, 0.001], ["Cu", 7.366, 3.999, 0.364], ["Cu", 8.066, 7.501, 0.366], ["Cu", 6.663, 0.491, 0.371], ["Cu", 4.2, 0.983, 0.704], ["Cu", 5.606, 7.993, 0.708], ["Cu", 4.907, 4.491, 0.711], ["Cu", 1.747, 1.473, 1.061], ["Cu", 2.449, 4.983, 1.064], ["Cu", 3.149, 8.486, 1.066], ["Cu", 9.118, 5.475, 1.435], ["Cu", 8.41, 1.963, 1.442], ["Cu", 9.811, 8.975, 1.449], ["Cu", 5.956, 2.462, 1.78], ["Cu", 7.354, 9.463, 1.786], ["Cu", 6.661, 5.964, 1.791], ["Cu", 4.892, 9.955, 2.13], ["Cu", 4.197, 6.455, 2.133], ["Cu", 3.498, 2.957, 2.137], ["Cu", 1.044, 3.441, 2.496], ["Cu", 2.439, 10.447, 2.504], ["Cu", 1.743, 6.95, 2.512], ["Cu", 7.712, 3.941, 2.86], ["Cu", 8.409, 7.43, 2.88], ["Cu", 7.0, 0.415, 2.881], ["Cu", 4.538, 0.917, 3.175], ["Cu", 5.942, 7.919, 3.201], ["Cu", 5.252, 4.436, 3.217], ["Cu", 2.091, 1.409, 3.56], ["Cu", 2.791, 4.927, 3.566], ["Cu", 3.478, 8.41, 3.576], ["Cu", 9.461, 5.413, 3.945], ["Cu", 8.747, 1.897, 3.945], ["Cu", 10.149, 8.899, 3.978], ["Cu", 6.297, 2.409, 4.252], ["Cu", 7.695, 9.373, 4.278], ["Cu", 7.002, 5.901, 4.308], ["Cu", 5.221, 9.873, 4.616], ["Cu", 4.533, 6.395, 4.637], ["Cu", 3.847, 2.908, 4.645], ["Cu", 1.383, 3.38, 4.974], ["Cu", 2.773, 10.382, 4.991], ["Cu", 2.073, 6.884, 5.048], ["Cu", 8.054, 3.886, 5.357], ["Cu", 7.344, 0.337, 5.401], ["Cu", 8.756, 7.341, 5.414], ["Cu", 4.868, 0.838, 5.588], ["Cu", 6.27, 7.836, 5.695], ["Cu", 5.601, 4.399, 5.746], ["Cu", 2.458, 1.342, 6.042], ["Cu", 3.133, 4.88, 6.056], ["Cu", 3.801, 8.343, 6.091], ["Cu", 9.099, 1.845, 6.456], ["Cu", 9.783, 5.332, 6.484], ["Cu", 10.476, 8.839, 6.54], ["Cu", 6.625, 2.335, 6.678], ["Cu", 8.037, 9.255, 6.763], ["Cu", 7.346, 5.828, 6.863], ["Cu", 5.546, 9.785, 7.12], ["Cu", 4.81, 6.353, 7.163], ["Cu", 4.238, 2.875, 7.177], ["Cu", 1.776, 3.305, 7.396], ["Cu", 3.11, 10.365, 7.42], ["Cu", 2.356, 6.844, 7.621], ["Cu", 8.268, 3.71, 7.855], ["Cu", 5.221, 0.709, 7.908], ["Cu", 7.727, 0.322, 7.958], ["Cu", 9.074, 7.273, 8.046], ["Cu", 6.54, 7.771, 8.161], ["Cu", 5.888, 4.444, 8.37], ["Cu", 2.88, 1.281, 8.518], ["Cu", 3.338, 4.829, 8.558], ["Cu", 4.045, 8.415, 8.63], ["Cu", 9.919, 5.017, 8.962], ["Cu", 6.61, 2.199, 9.085], ["Cu", 10.701, 8.842, 9.192], ["Cu", 8.23, 9.28, 9.242], ["Cu", 0.828, 2.421, 9.368], ["Cu", 7.638, 5.874, 9.517], ["Cu", 4.852, 6.37, 9.665], ["Cu", 3.302, 10.487, 9.739], ["Cu", 4.389, 3.001, 9.774], ["Cu", 2.13, 6.585, 10.132], ["Cu", 4.726, 0.575, 10.156], ["Cu", 8.055, 3.639, 10.326], ["Cu", 8.27, 1.035, 10.424], ["Cu", 6.665, 7.795, 10.547], ["Cu", 2.354, 4.118, 10.688], ["Cu", 2.662, 1.647, 10.963], ["Cu", 5.138, 9.613, 11.039], ["Cu", 5.928, 4.651, 11.048], ["Cu", 9.166, 7.793, 11.083], ["N", 4.798, 7.564, 11.248], ["Cu", 3.026, 8.42, 11.407], ["Cu", 8.68, 10.266, 11.424], ["Cu", 6.216, 2.235, 11.448], ["Cu", 9.428, 5.309, 11.476], ["Cu", 0.612, 2.773, 11.884], ["Cu", 3.795, 5.841, 11.909], ["Cu", 0.945, 0.308, 12.055], ["Cu", 4.109, 3.354, 12.282], ["Cu", 7.391, 6.323, 12.403], ["Cu", 4.449, 0.869, 12.506], ["Cu", 7.064, 8.942, 12.532], ["Cu", 7.65, 3.869, 12.778], ["Cu", 10.388, 9.355, 12.825], ["Cu", 1.672, 6.866, 12.838], ["Cu", 7.976, 1.368, 12.906], ["Cu", 2.021, 4.403, 13.177], ["Cu", 5.21, 7.437, 13.225], ["Cu", 2.363, 1.923, 13.452], ["Cu", 4.847, 9.937, 13.452], ["Cu", 5.54, 4.924, 13.602], ["Cu", 8.739, 7.871, 13.871], ["Cu", 5.865, 2.459, 13.89], ["Cu", 8.36, 10.467, 13.917], ["Cu", 9.061, 5.411, 14.091], ["Cu", 3.077, 8.434, 14.266], ["Cu", 9.392, 2.944, 14.415], ["Cu", 0.612, 0.434, 14.417], ["Cu", 3.443, 5.954, 14.483], ["Cu", 3.752, 3.487, 14.821], ["Cu", 6.597, 8.939, 14.891], ["Cu", 6.938, 6.457, 14.937], ["Cu", 4.133, 0.989, 14.939]], "upper_crystal": {"fills_the_heights_above_A": 15.126, "vectors_A": [[9.1162, 0.0, 0.0], [2.1037, 10.5187, 0.0], [0.3506, -2.5011, 0.1192]], "atoms_A": [["Cu", 4.133, 0.954, 14.828]]}}, "notes_on_the_results": {"doubts": ["Atoms in the middle between the two boundaries lie up to 0.3 Å from the crystal's sites, so the junction is strained where it meets the perfect crystals, and a longer cell may give other values."]}, "run_times": ["relaxations of the guest in the boundary's holes, on the learned potential PET-MAD (251 atoms): 822 s on 32 vCPUs (Intel Xeon).", "r²SCAN relaxation of the boundary with its guest, in our DFT code (251 atoms): 16 s on one H100.", "r²SCAN single points of the grains' perfect crystals, in our DFT code, 2 runs (1 atoms): 8 to 14 s each on one H200.", "r²SCAN relaxation of the clean boundary, in our DFT code (249 atoms): 11 s on one H200.", "relaxations of the guest in the perfect crystal's holes, on the learned potential PET-MAD (145 atoms): 113 s on 32 vCPUs (AMD EPYC).", "r²SCAN relaxation of the guest in the perfect crystal, in our DFT code, 3 runs (144 to 145 atoms): 12 to 23 s each on one H200.", "r²SCAN single point of the perfect supercell, in our DFT code (144 atoms): 45 s on 16 vCPUs (AMD EPYC).", "r²SCAN single point of the guest in the perfect crystal, in our DFT code (145 atoms): 91 s on one H200.", "r²SCAN single point of the perfect supercell, in our DFT code (144 atoms): 127 s on one H200.", "PBEsol relaxation of the bulk, in our DFT code (1 atoms): 6 s on 16 vCPUs (AMD EPYC).", "PBEsol single point of the guest in the perfect crystal, in our DFT code (145 atoms): 57 s on one H200.", "PBEsol single point of the perfect supercell, in our DFT code (144 atoms): 35 s on one H200.", "RPBE relaxation of the bulk, in our DFT code (1 atoms): 6 s on 16 vCPUs (AMD EPYC).", "RPBE single point of the guest in the perfect crystal, in our DFT code (145 atoms): 77 s on one H200.", "RPBE single point of the perfect supercell, in our DFT code (144 atoms): 41 s on one H200.", "r²SCAN single point of the bicrystal with its guests, in our DFT code (251 atoms): 1,774 s on 32 vCPUs (AMD EPYC).", "PBEsol single point of the bicrystal with its guests, in our DFT code (251 atoms): 693 s on 32 vCPUs (AMD EPYC).", "PBEsol single points of the grains' perfect crystals, in our DFT code (1 atoms): 14 s on one H200.", "RPBE single point of the bicrystal with its guests, in our DFT code (251 atoms): 2,850 s on 32 vCPUs (AMD EPYC 9755).", "RPBE single points of the grains' perfect crystals, in our DFT code (1 atoms): 12 s on one H200.", "r²SCAN single point of the bicrystal, in our DFT code (249 atoms): 128 s on one H200.", "PBEsol single point of the bicrystal, in our DFT code (249 atoms): 43 s on one H200.", "RPBE single point of the bicrystal, in our DFT code (249 atoms): 45 s on one H200.", "r²SCAN transmission in our DFT code (379 atoms): 271 s on one H100.", "PBEsol transmission in our DFT code (379 atoms): 246 s on one H100.", "LAK transmission in our DFT code (379 atoms): 296 s on one H100.", "r²SCAN transmission in our DFT code (378 atoms): 236 s on one H200.", "PBEsol transmission in our DFT code (378 atoms): 226 s on one H200.", "LAK transmission in our DFT code (378 atoms): 264 s on one H200.", "r²SCAN relaxation of the boundary with its guests taken out again, in our DFT code (249 atoms): 667 s on 16 vCPUs (Intel Xeon 6975P-C)."]}